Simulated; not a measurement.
{"film": "amorphous In–Ga–Zn oxide (In:Ga:Zn = 5:1:6)", "defect": "an oxygen vacancy", "method": "Plane-wave PAW DFT in VASP 6.6.1, with the potentials In_d, Ga_d_GW, Zn, O and H, at 450 eV, in a periodic amorphous cell of about 72 metal atoms, made self-consistent at the one k-point (¼, ¼, ¼). Each run begins with a rough one in PBEsol, which in a charged cell gives a BRMIX warning, as it starts from neutral atoms. Every run is a single point at a structure that r²SCAN relaxed in our DFT code, in a cell that a learned potential had quenched. A defect's structure is a minimum from a search about one site. It needn't be the lowest there, nor its charge the stable one. The cell has one defect for about 100 O, and a uniform background cancels any charge. Its O are matched to the perfect film's by the least movement, which also names any vacant site, and a distance from the defect is from the nearest of that site and its H. The O K edge is the absorption of X-rays by one O's 1s electron, in the dipole approximation, as the mean of three polarisations. The cell is made self-consistent, without spin, with a whole 1s electron or half of one taken from that O and from the cell, in the meta-GGA r²SCAN or LAK. With that density held, the empty levels are found at four special k-points. A line's energy is its level, plus the cost in total energy of the whole hole in the same functional, plus one constant for each method, which puts crystalline ZnO's highest peak at 537.6 eV, the median of seven published spectra, which span 1.1 eV. Lines are Gaussians, 1 eV wide at half height, and there are no vibrations or excitations of a second electron. Everything is for 528 to 548 eV. The edge is where the cross-section first reaches 0.25 Mb, the mean energy is weighted by it, and a peak is a maximum that stands out by 3% of the highest. An initial-state shift is the depth of r²SCAN's 1s level with no hole, less the mean in the perfect cell. For that, the levels of the half of the atoms that lie furthest from the defect are aligned with the perfect cell's. The O is the hydroxyl's, or at a vacancy the one within 4 Å whose level the vacancy changes most, up or down. It's compared with the O at the same site of the perfect film. A film's spectrum would be the mean over all its O. In, Ga and Zn count as bonded to O within 2.65, 2.35 and 2.5 Å, and to H within 2.45, 2.2 and 2.25, and H to O within 1.3.", "film's_making": "The film is modelled by 7 cubic, periodic and stoichiometric cells of 162 atoms, with no surface and no hydrogen of their own. A learned potential cooled each from a melt, at 10 K/ps from 1,900 to 700 K, at no pressure. 1 more of this film's cells was dropped for beginning to crystallise. r²SCAN relaxed the cells to zero pressure, though a cube keeps a shear stress of about 1 GPa, and aged them: it put a vacancy (neutral, and +2) or a proton at each O, or a hydride beside each metal atom, relaxed, undid that and relaxed again, and kept any form that was over 0.04 eV lower with no O–O or metal–metal bond. A wider search can still find lower ones. A sputtered or ALD film isn't made so, and its structure may differ.", "known_errors": "At three sites in r²SCAN with a whole hole, a 3×3×3 mesh in place of the four k-points changed the cross-section by 1% on average, and moved the edge and peaks by at most 0.1 eV, though a faint peak can come or go. No larger cell was tried, and no second code has repeated a spectrum.", "lab_check": "Six measured peaks of crystalline β-Ga₂O₃, In₂O₃ and Mg(OH)₂ were compared with our nearest ones. On the scale that we had fixed beforehand, from the highest peaks of ZnO and MgO, r²SCAN's with a whole hole were 1.0 eV off on average, or 30% of the peaks' spacing, which misses our bar of 15%. That matched different peaks of MgO, so after seeing the spectra we set the scale here on ZnO alone. On it the miss is 0.5 eV (15%) with a whole hole in either functional, which is no fresh test. Half a hole does as well on the oxides, but gives no separate first peak in the hydroxide. The heights weren't checked, and we found no measured spectrum of a film like these or of a defect.", "series": "O K edges: oxygen vacancies in amorphous In–Ga–Zn oxide (In:Ga:Zn = 5:1:6)", "cell": {"name": "cell 2, site 145", "atoms_with_no_defect": "In30 Ga6 Zn36 O90", "side_Å": 12.76, "film's_density_g/cm³": 6.14}, "charge": "0", "metals_about_the_vacant_site_in_the_perfect_film": "In3", "atoms_within_4_Å_of_the_defect_or_described_below,_by_their_numbers_in_this_cell,_xyz_in_Å": "the vacant site: 0.00 0.00 0.00; In 3: -0.37 0.37 1.24; In 2: -1.76 -0.89 -1.01; O 79: 1.62 0.94 1.44; O 141: -0.06 -1.32 -2.14; In 8: 1.94 -0.67 -2.13; O 119: -0.12 -1.37 2.63; O 115: -1.45 -2.65 0.34; O 118: -2.12 1.07 -1.91; O 103: 1.54 1.39 -2.47; O 102: -0.65 3.06 0.90; Zn 39: 3.12 -0.26 1.14; In 23: -2.00 2.61 -0.59; In 21: 0.37 -3.06 1.37; O 122: -2.08 0.74 2.67; O 78: -3.54 -0.64 0.22; O 85: 2.35 -2.24 1.74; O 149: 3.61 -0.32 -0.79; In 17: 1.40 3.03 1.70", "about_this_form": ["In r²SCAN this form's highest filled level lies 0.3 to 0.7 eV under the conduction edge. ", "The film doesn't go back once this defect is undone, so its changes include a lasting rearrangement."], "O": "atom 103", "is": "the most changed O within 4 Å", "neighbours_(and_how_many_O_each_metal_has)": "Ga at 1.85 Å (4 O), Zn at 2.03 Å (4 O), In at 2.12 Å (5 O)", "from_the_defect_Å": 3.22, "in_the_perfect_film": "Ga at 1.92 Å (4 O), Zn at 2.16 Å (4 O), In at 2.20 Å (5 O), In at 2.25 Å (5 O)", "moved_from_there_Å": 0.39, "initial-state_shift_in_r²SCAN_eV": -0.19, "of_which_the_change_from_the_perfect_film_eV": -0.83, "absorption_in_the_perfect_film": {"cross-section_in_Mb_at_every_0.5_eV_from_528_eV": {"r²SCAN, whole hole": "0.00 0.00 0.00 0.00 0.00 0.00 0.02 0.06 0.17 0.41 0.81 1.18 1.30 1.19 1.01 0.93 0.89 0.84 0.80 0.81 0.76 0.62 0.52 0.46 0.42 0.39 0.34 0.29 0.29 0.30 0.26 0.23 0.24 0.28 0.32 0.32 0.32 0.32 0.30 0.30 0.31", "r²SCAN, half a hole": "0.00 0.00 0.00 0.00 0.00 0.02 0.05 0.10 0.21 0.41 0.74 1.06 1.17 1.17 1.16 1.15 1.15 1.07 1.07 1.14 1.02 0.84 0.73 0.63 0.57 0.51 0.43 0.40 0.40 0.35 0.29 0.27 0.31 0.35 0.35 0.35 0.36 0.34 0.33 0.34 0.33", "LAK, whole hole": "0.00 0.00 0.00 0.00 0.00 0.00 0.02 0.07 0.18 0.42 0.81 1.16 1.26 1.17 1.02 0.94 0.89 0.82 0.77 0.77 0.71 0.57 0.49 0.44 0.39 0.37 0.33 0.28 0.28 0.29 0.26 0.23 0.24 0.28 0.31 0.32 0.32 0.32 0.30 0.30 0.31"}, "peaks_in_eV_(and_Mb)": {"r²SCAN, whole hole": "533.9 (1.31)", "r²SCAN, half a hole": "534.3 (1.18), 537.5 (1.14)", "LAK, whole hole": "533.9 (1.26)"}, "edge_eV": {"r²SCAN, whole hole": 532.21, "r²SCAN, half a hole": 532.13, "LAK, whole hole": 532.18}, "mean_energy_eV": {"r²SCAN, whole hole": 537.92, "r²SCAN, half a hole": 538.11, "LAK, whole hole": 537.9}}, "absorption_with_the_defect": {"cross-section_in_Mb_at_every_0.5_eV_from_528_eV": {"r²SCAN, whole hole": "0.00 0.00 0.00 0.00 0.00 0.02 0.08 0.19 0.31 0.52 0.84 1.06 1.04 0.88 0.79 0.77 0.75 0.75 0.77 0.79 0.70 0.61 0.62 0.64 0.60 0.52 0.45 0.39 0.33 0.30 0.29 0.32 0.36 0.36 0.32 0.29 0.27 0.28 0.30 0.30 0.31", "r²SCAN, half a hole": "0.00 0.00 0.00 0.00 0.02 0.05 0.12 0.22 0.32 0.51 0.74 0.89 0.96 0.96 0.93 0.88 0.84 0.89 1.00 0.99 0.86 0.83 0.86 0.85 0.77 0.70 0.60 0.49 0.41 0.36 0.39 0.46 0.46 0.40 0.35 0.32 0.32 0.32 0.32 0.33 0.35", "LAK, whole hole": "0.00 0.00 0.00 0.00 0.00 0.02 0.08 0.19 0.33 0.55 0.87 1.03 1.00 0.86 0.77 0.75 0.74 0.73 0.76 0.77 0.68 0.58 0.59 0.62 0.58 0.49 0.43 0.37 0.32 0.30 0.29 0.31 0.36 0.36 0.32 0.29 0.27 0.28 0.30 0.30 0.30"}, "peaks_in_eV_(and_Mb)": {"r²SCAN, whole hole": "533.7 (1.08), 537.4 (0.79), 539.5 (0.64), 544.2 (0.37)", "r²SCAN, half a hole": "534.2 (0.97), 537.2 (1.02), 539.1 (0.87), 543.7 (0.47)", "LAK, whole hole": "533.6 (1.04), 537.3 (0.77), 539.5 (0.62), 544.2 (0.36)"}, "edge_eV": {"r²SCAN, whole hole": 531.75, "r²SCAN, half a hole": 531.68, "LAK, whole hole": 531.72}, "mean_energy_eV": {"r²SCAN, whole hole": 538.15, "r²SCAN, half a hole": 538.41, "LAK, whole hole": 538.12}}, "change_from_the_perfect_film_eV": {"edge": {"r²SCAN, whole hole": -0.46, "r²SCAN, half a hole": -0.45, "LAK, whole hole": -0.46}, "mean energy": {"r²SCAN, whole hole": 0.23, "r²SCAN, half a hole": 0.29, "LAK, whole hole": 0.22}}, "run_times": ["r²SCAN ground state, with core levels and field gradients, in VASP, 2 runs (161 to 162 atoms): 599 to 766 s each on 16 vCPUs (AMD EPYC).", "r²SCAN single point with a core hole, and its absorption at that density, in VASP, 2 runs (161 to 162 atoms): 1,276 to 2,363 s each on 16 vCPUs (AMD EPYC).", "r²SCAN single point with half a core hole, and its absorption at that density, in VASP, 2 runs (161 to 162 atoms): 2,028 to 2,098 s each on 16 vCPUs (AMD EPYC).", "LAK single point with a core hole, and its absorption at that density, in VASP, 2 runs (161 to 162 atoms): 1,938 to 2,909 s each on 16 vCPUs (AMD EPYC, Intel Xeon).", "LAK ground state, with core levels and field gradients, in VASP, 2 runs (161 to 162 atoms): 867 to 936 s each on 16 vCPUs (AMD EPYC)."]}